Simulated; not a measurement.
{"material": "amorphous SiO₂/largely crystalline HfO₂ with an oxide layer of W", "family": "dipole layers between amorphous silica and largely crystalline hafnia", "design": {"dopant": "W", "codopant": null, "share": 50}, "added_cations_1e14_per_cm2": {"W": 7.26}, "method": "Learned potentials made this structure. NEP89 quenched the two films, and PET-MAD relaxed them, and then, with every mass set to 25 u, melted the middle of the stack at 5000 K, held it at 3200 K for 4.5 ps, cooled it to 1400 K in 9 ps and then to 100 K, and relaxed it. r²SCAN at 500 eV (PAW, Γ point, dipole correction) then relaxed it for up to 12 steps, towards 0.12 eV/Å. Atoms tagged 0 stayed where the potentials put them, and those tagged 2 moved as one body. The undoped stacks' and crystalline oxides' values were calculated beforehand in the DFT code, with the same PAW files. A threshold shift is the vacuum step of a blank, which is the same stack with a layer of HfO₂, less this stack's.", "check_against_measurements": "This method missed its check: for six elements, differences between mean shifts were 0.32 V off, where 0.25 was allowed and predicting no change gives 0.44. That supports a large change's direction, and not its size. The other quantities are unchecked. No measured shift was compared for W.", "limits": "There is no silicon channel, gate metal or fixed charge, and the layer was put at the interface by hand. The potentials have no explicit long-range electrostatics. PET-MAD's energies favour large dipoles more than r²SCAN's do, so it probably exaggerates differences between layers. The slab's free faces can set its gap. The melt's height is fixed by an assumed volume for each oxide, which the added thickness mostly repeats.", "note": "This is one small glass. Its step scatters from glass to glass by 0.6 to 1.2 V, depending on the layer, so only the mean of many is a prediction. A state's shares are as the DFT code divides it among the atoms, and another division would give other shares.", "zero_of_the_shifts": "The blank only adds HfO₂ to HfO₂, which should shift nothing, yet its vacuum step lies 0.26 ± 0.05 V from that of the stack with no layer, for an unknown cause. So the zero of these shifts is unsure by about that much, and those from the blank were mostly more negative than the measured ones. This layer's mean shift is negative from the blank and positive from the stack with no layer, so the calculation doesn't show which way it moves a threshold.", "threshold_shift_of_all_cells_V": {"mean": -0.239, "standard_error": 0.08, "cells": 127, "mean_from_the_stack_with_no_layer": 0.022}, "r2SCAN": {"vacuum_step_hafnia_less_silica_eV": -0.55, "slab_gap_eV": 2.49, "highest_filled_state_shares": {"Si": 0.0, "O": 0.94, "Hf": 0.06, "W": 0.01}, "lowest_empty_state_shares": {"Si": 0.01, "O": 0.39, "Hf": 0.03, "W": 0.58}, "threshold_shift_V": -0.99, "largest_force_left_eV_per_angstrom": 0.066, "dopants": {"W": {"effective_coordination_number": 4.67, "oxygen_bond_angstrom": 1.84, "share_of_its_oxygens_on_Si": 0.09, "share_of_its_oxygens_on_Hf": 0.65}}, "Si_O_Si_bridges": 45, "oxygens_on_one_Si": 6, "O_O_bonds": 0}, "structure_from_the_learned_potentials": {"cell_angstrom": [10.5, 10.5, 31.0], "elements": "Si O Si O O O O Si Si Si O Si Si O O O O O Si O O O Si Si O O Si O O Si Si O Si O O O O O Si O O Si O O O O O Si Si O O O O Si Si O O O O O O Si Si O O O O Si O Si O O O Hf Hf O Hf Hf O Hf Hf O O O O O O O O O Hf Hf Hf O O O O O O O Hf Hf Hf Hf O O O O Hf O O O Hf O O Hf O O O O O Hf O O O O O Hf O O O O Hf O Hf Hf Hf Hf O O O O O Hf O O O W O W W O O O O W O O O O O O O W O W O O W O O O O O W O", "tags": "11111001000011011001110101010110000100111000010100101100000111001011101122211121121121111122211112121112121211111212221211212212111211111211122111111111111111111111111111111111", "positions_angstrom": [[7.23, 6.715, 10.051], [3.162, 5.421, 10.618], [1.818, 4.507, 10.629], [1.501, 0.251, 10.166], [6.8, 0.305, 11.748], [4.228, 0.771, 6.072], [3.615, 0.023, 8.426], [10.251, 6.657, 10.19], [8.544, 1.323, 6.188], [1.654, 8.799, 6.692], [7.317, 7.693, 6.169], [6.32, 3.353, 6.224], [6.005, 5.048, 12.52], [7.06, 2.66, 10.263], [10.498, 6.438, 8.613], [2.5, 8.334, 10.739], [6.252, 5.98, 11.171], [3.289, 8.769, 6.523], [4.272, 9.977, 7.042], [7.055, 8.312, 10.374], [9.078, 0.735, 10.382], [7.55, 4.583, 12.814], [1.027, 1.058, 5.903], [5.732, 2.964, 9.317], [3.034, 5.487, 8.089], [4.465, 2.282, 10.181], [7.544, 6.204, 6.812], [8.722, 6.326, 10.518], [8.376, 9.32, 8.052], [3.869, 2.712, 11.705], [4.071, 8.116, 10.816], [3.107, 3.1, 7.198], [0.102, 6.146, 7.033], [7.594, 2.522, 5.639], [7.888, 10.376, 5.772], [5.388, 5.589, 13.947], [9.104, 5.886, 6.505], [1.35, 9.315, 8.234], [1.216, 9.286, 10.885], [6.888, 0.2, 9.311], [0.629, 5.548, 11.024], [2.081, 4.222, 7.733], [1.308, 1.248, 7.509], [0.946, 4.78, 6.726], [2.177, 1.953, 5.125], [9.54, 4.471, 17.207], [8.712, 1.345, 7.832], [6.38, 9.783, 10.547], [7.343, 9.203, 6.772], [6.665, 4.953, 6.231], [3.603, 1.598, 12.85], [1.139, 9.95, 5.645], [4.801, 9.538, 10.679], [4.083, 5.635, 9.314], [8.544, 0.18, 8.956], [5.803, 9.532, 7.164], [6.145, 2.661, 7.702], [0.892, 7.412, 6.384], [7.179, 6.339, 8.39], [6.822, 2.936, 14.652], [1.459, 3.815, 9.185], [7.791, 1.498, 11.203], [2.012, 0.276, 8.62], [4.918, 3.121, 5.387], [1.474, 2.699, 15.14], [10.025, 1.533, 5.543], [0.006, 8.248, 10.536], [8.007, 3.274, 13.637], [5.26, 4.535, 9.181], [3.613, 2.255, 5.898], [4.565, 7.182, 9.558], [5.84, 8.144, 15.071], [2.103, 9.57, 24.026], [9.109, 7.899, 25.156], [0.37, 5.462, 23.548], [9.721, 6.911, 16.645], [9.034, 2.562, 23.004], [2.826, 1.246, 14.682], [9.118, 4.473, 24.054], [7.206, 8.964, 16.397], [5.547, 6.767, 21.168], [7.359, 6.654, 25.284], [5.09, 6.949, 19.206], [7.41, 3.638, 22.439], [5.607, 1.506, 24.73], [4.419, 8.633, 21.446], [2.913, 0.489, 16.687], [5.534, 4.794, 20.761], [3.8, 8.235, 17.237], [5.819, 3.114, 17.42], [3.85, 0.171, 24.563], [7.351, 0.17, 24.575], [5.606, 7.907, 25.15], [0.56, 8.606, 21.666], [3.844, 3.506, 22.622], [5.437, 1.974, 20.954], [9.217, 1.265, 20.667], [3.861, 9.093, 25.866], [7.242, 1.762, 19.112], [9.109, 1.503, 24.746], [4.502, 0.086, 20.896], [4.762, 1.339, 17.196], [2.536, 9.613, 18.333], [3.869, 5.465, 23.546], [3.644, 6.208, 21.673], [2.108, 1.507, 24.728], [7.378, 1.168, 22.824], [2.098, 7.0, 23.35], [5.947, 3.361, 19.514], [3.8, 0.909, 22.665], [0.694, 0.025, 18.73], [1.305, 3.333, 17.808], [2.094, 2.621, 22.98], [5.62, 4.479, 24.043], [8.47, 10.11, 17.985], [0.348, 0.169, 24.573], [5.6, 6.999, 23.344], [3.859, 6.652, 25.287], [9.926, 1.851, 16.661], [0.355, 9.089, 25.875], [1.132, 8.802, 16.79], [10.282, 10.377, 16.88], [7.348, 9.092, 25.875], [3.919, 2.684, 18.827], [2.118, 4.477, 24.045], [0.36, 6.648, 25.293], [7.508, 6.482, 21.594], [7.374, 5.463, 23.546], [0.308, 3.468, 22.63], [6.534, 9.995, 20.386], [7.417, 4.732, 18.934], [5.608, 9.572, 24.014], [5.697, 4.227, 15.69], [7.342, 7.474, 17.671], [0.371, 10.428, 20.863], [9.41, 7.274, 21.206], [5.676, 2.606, 22.945], [2.105, 7.902, 25.155], [8.858, 9.519, 12.956], [9.112, 9.278, 20.432], [0.445, 0.913, 22.658], [9.112, 6.996, 23.348], [9.103, 9.566, 24.029], [2.475, 7.903, 21.456], [0.776, 5.209, 15.392], [2.502, 7.781, 19.396], [4.386, 5.492, 16.939], [4.252, 7.977, 14.195], [9.012, 9.41, 15.559], [2.349, 3.462, 19.22], [10.31, 9.405, 13.835], [9.248, 6.556, 19.272], [2.858, 5.147, 19.379], [8.433, 2.161, 12.528], [6.074, 0.007, 16.648], [0.014, 3.434, 15.976], [0.359, 6.016, 21.604], [3.645, 9.629, 14.244], [1.872, 6.357, 17.385], [1.815, 2.581, 20.691], [0.293, 7.717, 14.275], [2.317, 3.313, 11.591], [2.429, 10.066, 20.597], [8.0, 0.234, 19.693], [4.238, 2.384, 15.497], [3.699, 6.673, 18.097], [4.366, 7.63, 12.373], [5.005, 3.802, 12.15], [8.292, 5.825, 17.848], [9.369, 3.506, 14.549], [2.892, 7.115, 14.907], [0.648, 0.216, 14.878], [7.219, 5.288, 16.342], [4.259, 0.101, 18.87], [0.858, 6.917, 16.019], [1.028, 9.696, 12.454]]}, "structure_after_r2SCAN": {"cell_angstrom": [10.5, 10.5, 31.0], "elements": "Si O Si O O O O Si Si Si O Si Si O O O O O Si O O O Si Si O O Si O O Si Si O Si O O O O O Si O O Si O O O O O Si Si O O O O Si Si O O O O O O Si Si O O O O Si O Si O O O Hf Hf O Hf Hf O Hf Hf O O O O O O O O O Hf Hf Hf O O O O O O O Hf Hf Hf Hf O O O O Hf O O O Hf O O Hf O O O O O Hf O O O O O Hf O O O O Hf O Hf Hf Hf Hf O O O O O Hf O O O W O W W O O O O W O O O O O O O W O W O O W O O O O O W O", "tags": "11111001000011011001110101010110000100111000010100101100000111001011101122211121121121111122211112121112121211111212221211212212111211111211122111111111111111111111111111111111", "positions_angstrom": [[7.286, 6.731, 10.032], [3.232, 5.429, 10.597], [1.887, 4.513, 10.636], [1.528, 0.256, 10.161], [6.894, 0.312, 11.753], [4.228, 0.771, 6.072], [3.615, 0.023, 8.426], [10.309, 6.661, 10.195], [8.544, 1.323, 6.188], [1.654, 8.799, 6.692], [7.317, 7.693, 6.169], [6.32, 3.353, 6.224], [6.13, 5.006, 12.436], [7.106, 2.663, 10.243], [10.498, 6.438, 8.613], [2.591, 8.302, 10.56], [6.32, 5.949, 11.107], [3.289, 8.769, 6.523], [4.272, 9.977, 7.042], [7.091, 8.321, 10.385], [9.132, 0.72, 10.345], [7.687, 4.576, 12.723], [1.027, 1.058, 5.903], [5.778, 2.978, 9.298], [3.034, 5.487, 8.089], [4.503, 2.29, 10.106], [7.544, 6.204, 6.812], [8.774, 6.361, 10.518], [8.376, 9.32, 8.052], [3.961, 2.7, 11.638], [4.155, 8.119, 10.721], [3.107, 3.1, 7.198], [0.102, 6.146, 7.033], [7.594, 2.522, 5.639], [7.888, 10.376, 5.772], [5.528, 5.582, 13.847], [9.104, 5.886, 6.505], [1.35, 9.315, 8.234], [1.334, 9.258, 10.839], [6.902, 0.214, 9.315], [0.694, 5.554, 11.02], [2.081, 4.222, 7.733], [1.308, 1.248, 7.509], [0.946, 4.78, 6.726], [2.177, 1.953, 5.125], [9.857, 4.419, 17.016], [8.712, 1.345, 7.832], [6.429, 9.798, 10.562], [7.343, 9.203, 6.772], [6.665, 4.953, 6.231], [3.758, 1.507, 12.693], [1.139, 9.95, 5.645], [4.85, 9.562, 10.648], [4.128, 5.638, 9.275], [8.544, 0.18, 8.956], [5.803, 9.532, 7.164], [6.145, 2.661, 7.702], [0.892, 7.412, 6.384], [7.179, 6.339, 8.39], [7.042, 2.86, 14.519], [1.499, 3.813, 9.199], [7.869, 1.504, 11.165], [2.012, 0.276, 8.62], [4.918, 3.121, 5.387], [1.712, 2.638, 14.874], [10.025, 1.533, 5.543], [0.097, 8.239, 10.544], [8.21, 3.276, 13.526], [5.301, 4.542, 9.141], [3.613, 2.255, 5.898], [4.654, 7.175, 9.478], [6.118, 8.053, 14.887], [2.508, 9.388, 23.745], [9.514, 7.717, 24.875], [0.775, 5.28, 23.267], [9.969, 6.845, 16.386], [9.44, 2.368, 22.695], [3.039, 1.157, 14.525], [9.523, 4.291, 23.772], [7.488, 8.883, 16.191], [5.95, 6.643, 20.896], [7.765, 6.472, 25.003], [5.4, 6.78, 18.931], [7.818, 3.453, 22.14], [6.012, 1.325, 24.449], [4.808, 8.495, 21.163], [3.184, 0.409, 16.508], [5.919, 4.662, 20.55], [4.109, 8.121, 16.985], [6.147, 3.024, 17.228], [4.255, -0.01, 24.282], [7.756, -0.011, 24.294], [6.011, 7.726, 24.869], [0.957, 8.454, 21.409], [4.246, 3.33, 22.353], [5.8, 1.826, 20.688], [9.621, 1.153, 20.5], [4.266, 8.912, 25.585], [7.686, 1.696, 18.944], [9.515, 1.321, 24.465], [4.867, -0.049, 20.622], [5.069, 1.262, 16.966], [2.874, 9.522, 18.089], [4.275, 5.284, 23.265], [4.052, 6.078, 21.406], [2.514, 1.325, 24.447], [7.764, 0.973, 22.539], [2.503, 6.818, 23.068], [6.334, 3.246, 19.302], [4.183, 0.742, 22.393], [1.031, -0.069, 18.502], [1.65, 3.246, 17.53], [2.498, 2.448, 22.72], [6.025, 4.298, 23.762], [8.8, 10.013, 17.783], [0.754, -0.013, 24.292], [6.005, 6.817, 23.063], [4.264, 6.47, 25.006], [10.214, 1.799, 16.463], [0.76, 8.907, 25.594], [1.423, 8.721, 16.544], [10.582, 10.328, 16.696], [7.754, 8.91, 25.594], [4.246, 2.575, 18.597], [2.524, 4.295, 23.764], [0.765, 6.466, 25.012], [7.903, 6.339, 21.316], [7.78, 5.282, 23.265], [0.711, 3.297, 22.371], [6.892, 9.875, 20.124], [7.76, 4.658, 18.704], [6.013, 9.39, 23.733], [5.95, 4.185, 15.552], [7.623, 7.417, 17.487], [0.758, 10.285, 20.628], [9.809, 7.138, 20.959], [6.08, 2.437, 22.683], [2.51, 7.72, 24.874], [9.142, 9.479, 12.723], [9.476, 9.172, 20.228], [0.881, 0.752, 22.401], [9.517, 6.814, 23.067], [9.508, 9.384, 23.748], [2.874, 7.756, 21.222], [1.087, 5.128, 15.18], [2.836, 7.672, 19.158], [4.569, 5.339, 16.719], [4.484, 7.884, 14.077], [9.288, 9.355, 15.351], [2.679, 3.363, 18.961], [10.516, 9.324, 13.716], [9.601, 6.492, 19.01], [3.163, 5.048, 19.168], [8.616, 2.174, 12.415], [6.394, -0.059, 16.419], [0.295, 3.385, 15.769], [0.743, 5.854, 21.316], [3.922, 9.543, 14.143], [2.097, 6.288, 17.201], [2.16, 2.462, 20.417], [0.493, 7.61, 14.055], [2.418, 3.325, 11.592], [2.801, 9.949, 20.327], [8.378, 0.133, 19.504], [4.479, 2.295, 15.315], [3.964, 6.57, 17.883], [4.486, 7.592, 12.249], [5.122, 3.761, 12.093], [8.604, 5.779, 17.621], [9.595, 3.511, 14.391], [3.087, 7.038, 14.75], [0.907, 0.156, 14.723], [7.493, 5.248, 16.125], [4.612, -0.022, 18.602], [1.134, 6.846, 15.801], [1.33, 9.637, 12.414]]}, "run_times": ["melt and quench of 2 cells with the learned potential PET-MAD, 64 runs (176 atoms): 2,266 to 5,828 s each on 4 vCPUs (AMD EPYC, Intel Xeon).", "r²SCAN relaxation, 126 runs (176 atoms): 113 to 816 s each on 16 vCPUs (AMD EPYC, Intel Xeon).", "HSE06 single point, 4 runs (176 atoms): 574 to 992 s each on 16 vCPUs (AMD EPYC, Intel Xeon).", "r²SCAN relaxation (176 atoms): 554 s on 16 vCPUs (AMD EPYC)."]}